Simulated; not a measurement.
{"subject": "Diffusion of one Ru adatom on W(110) with Ir in a quarter of its top layer", "series": ["Adatoms on W(110) with Ir in a quarter of its top layer, in which the adatom changes", "Ru adatoms on W(110), with a solute in a quarter of its top layer, in which the solute changes"], "substrate": "The cell has Ir₄W₆₀ and one adatom, in 10.95 × 10.95 Å at 109°, and is 22.2 Å high. It was cut from the bcc crystal (a = 3.162 Å in r²SCAN+rVV10), with close-packed rows along x, and its lowest 32 atoms are held. The added element's arrangement is a chosen model, p(2×2), and wasn't compared with others, such as mixed, clustered or misfitted ones. The clean slab was relaxed in each semilocal method, also from one random shake, which found nothing lower by over 0.02 eV. No other reconstruction was tried, whatever the real face does.", "method": {"r²SCAN+rVV10": "Plane-wave PAW in the DFT code, with a cutoff of 570 eV (the middle of a smooth one), 3 × 3 k-points centred on Γ, Gaussian smearing of 0.15 eV extrapolated to zero, and a dipole correction. Spin is collinear, with a free moment. Each site and saddle is converged to 0.03 eV/Å on DFT's own forces, and each saddle's DFT curvature along its path is negative or nearly zero, unless a doubt says otherwise. Forces had an SCF tolerance of 1e-6 eV an atom, which is looser than the default. Each energy had the default, and the program's search for lower electronic states.", "PBEsol": "Converged in the same way at its own lattice constant (-0.2%), with a cutoff of 420 eV. Its points began at r²SCAN+rVV10's, and it had no search of its own for other sites or paths.", "RPBE": "Converged in the same way at its own lattice constant (+1.1%), with a cutoff of 420 eV. Its points began at r²SCAN+rVV10's, and it had no search of its own for other sites or paths.", "search": "The learned potential PET-MAD-S v1.6.0 and then PET-OMat-S v1.0.0, corrected to this case's 26 r²SCAN+rVV10 points, proposed the structures. From 14 unlike places it found 2 sites and traced 3 paths between sites, and 6 exchanges with one surface atom, of which DFT followed the lowest if it came within about 0.6 eV of the hops. Every energy here is DFT's, but which sites a saddle joins, and the stability of each point in other directions, rest on that corrected potential. An exchange that DFT didn't follow can still end far below the adatom's lowest site.", "left_out": "The energies have no zero-point or thermal part, and no spin–orbit coupling. The cell is neutral, and the surface has no defects but those named."}, "known_errors": ["No measurement on a strained, capped, alloyed or partly covered metal was compared. Against 87 measured barriers on flat faces, mostly of metals, r²SCAN+rVV10's median error is 26% (0.08 eV), more often too high than too low, which misses our mark of 20%. Between cases that share an adatom or a substrate and differ by over 0.1 eV, it has the right order in 169 of 186 pairs, with a mean error of 47% of the mean difference. The measurements have errors too, and those of different laboratories sometimes differ severalfold. On the 67 that all three have, the median errors are 25% in r²SCAN+rVV10, 26% in PBEsol and 19% in RPBE.", "Against 26 measured adsorption energies of metal atoms, nearly all on metals, r²SCAN+rVV10's median error is 26% (0.53 eV; always guessing the measured median gives 15%), and it binds too strongly in 21. That misses our mark of 10%.", "A harder search from other starts, begun on another potential, was made for 24 random cases of this sort. It changed none of 31 barriers by over 0.03 eV, and 2 more had a value in only one of the searches. Rearranged structures are only met by chance, and it met one over 0.1 eV below the usual search's lowest in 1 of those cases. In one its lowest site was 1.6 eV (20%) higher.", "In 15 random cases on flat metals, two more layers with a finer k-mesh and more vacuum changed barriers by a mean of 0.01 eV (2% of their mean size) and at most 0.03 eV, and adsorption energies by a mean of 0.04 eV (1% or less of their mean size) and at most 0.14 eV. In 1 case the larger cell gave no barrier. In one more the two cells' lowest sites were unlike structures, 2.8 eV apart.", "In 11 random cases on flat metals, a wider cell changed barriers by a mean of 0.01 eV (3% of their mean size) and at most 0.07 eV, and adsorption energies by a mean of 0.04 eV (1% of their mean size) and at most 0.11 eV. In one more the two cells' lowest sites were unlike structures, 1.1 eV apart."], "meanings": "An adsorption energy is from the clean slab and the free atom, and is negative where the atom binds. A barrier for hopping is the highest saddle on the lowest route that was found from the adatom's lowest site to a copy of it, less that site's energy. A structure counts as rearranged, and not as a site, if an atom of the slab has left its place, or if the adatom lies over 2 Å below where it would touch the slab from above (by covalent radii).", "energies_eV": {"barrier for hopping, in the easiest direction": {"r²SCAN+rVV10": 0.972, "PBEsol": 1.017, "RPBE": 0.974}, "adsorption energy": {"r²SCAN+rVV10": -6.479, "PBEsol": -7.4, "RPBE": -5.984}}, "agreement_between_methods": ["The barrier for hopping spans 0.045 eV among these 3 methods, or 5% of their mean size.", "The adsorption energy spans 1.416 eV among these 3 methods, or 21% of their mean size.", "They agree on the sign of each energy that more than one of them gives."], "rates_per_second": {"about": "At 25, 100, 250 and 400 °C, for crossing one copy of that saddle from the site that its barrier counts from, by transition-state theory with no tunnelling or recrossing. Every method takes r²SCAN+rVV10's prefactors, which treat the adatom alone, on a held slab, as a quantum harmonic oscillator. The prefactors haven't been checked against measurements, and an error of 0.1 eV in a barrier changes a rate 49-fold at 25 °C and 5.6-fold at 400 °C.", "hopping, in the easiest direction": {"prefactor": "1.8e12, 1.8e12, 1.8e12, 1.8e12 (from vibrations of 1.8, 4.0 and 7.3 THz at the site, and 4.4 and 6.5 THz across the saddle)", "r²SCAN+rVV10": "6.7e-5, 1.3e-1, 7.8e2, 9.5e4", "PBEsol": "1.2e-5, 3.3e-2, 2.9e2, 4.4e4", "RPBE": "6.2e-5, 1.3e-1, 7.4e2, 9.2e4", "fastest_over_slowest": "5.8, 4.1, 2.7, 2.2"}}, "routes_in_r²SCAN+rVV10": {"barrier for hopping, in the easiest direction": "Routes of this height span the whole plane. On the corrected potential one of them has 2 moves, of 2.9 and 2.6 Å, and advances by (1.8, -5.2) Å."}, "sites_and_saddles_in_r²SCAN+rVV10": {"lowest site": {"place": "0.2 Å from a long bridge (the lattice's own site)", "nearest_neighbours_A": "2 W at 2.36", "height_over_the_clean_slab's_outermost_atom_A": 1.78, "most_displaced_atom_of_the_slab": "Ir, by 0.09 Å", "adatom's_Bader_charge_e": -0.45, "adatom's_Hirshfeld_moment_muB": 0.0, "change_in_the_work_function_eV": -0.39, "atoms_around_the_adatom_A": "Ru 0.00 0.00 0.00; W -1.09 -1.19 -1.72; W 0.76 1.43 -1.72; Ir 1.70 -1.20 -1.82; W -1.99 1.41 -1.79; W -0.15 0.10 -3.94"}, "saddle of the hop": {"energy_over_the_lowest_site_eV": 0.972, "place": "a short bridge", "nearest_neighbours_A": "1 W at 2.28, 1 Ir at 2.46", "height_over_the_clean_slab's_outermost_atom_A": 1.78, "most_displaced_atom_of_the_slab": "Ir, by 0.25 Å", "adatom's_Bader_charge_e": -0.27, "adatom's_Hirshfeld_moment_muB": 1.09, "cell's_moment_muB": 1.1, "change_in_the_work_function_eV": -0.34, "adatom's_rough_share_of_the_motion_along_the_path": 0.91, "atoms_around_the_adatom_A": "Ru 0.00 0.00 0.00; W -1.49 0.10 -1.72; Ir 1.59 0.13 -1.87; W -0.49 -2.45 -1.79; W 0.42 2.62 -1.74; W 2.24 -2.51 -1.76; W -2.32 2.73 -1.83; W 0.40 -1.17 -3.96"}, "other site 1": {"energy_over_the_lowest_site_eV": 0.163, "place": "a long bridge (the lattice's own site)", "nearest_neighbours_A": "1 W at 2.38, 1 Ir at 2.50, 1 W at 2.62, 1 W at 2.63", "height_over_the_clean_slab's_outermost_atom_A": 1.58, "most_displaced_atom_of_the_slab": "Ir, by 0.36 Å", "adatom's_Bader_charge_e": -0.46, "adatom's_Hirshfeld_moment_muB": 0.0, "change_in_the_work_function_eV": -0.3, "atoms_around_the_adatom_A": "Ru 0.00 0.00 0.00; W 1.03 1.46 -1.58; Ir -1.12 -1.58 -1.59; W 1.75 -1.21 -1.54; W -1.73 1.24 -1.54; W 0.00 0.00 -3.72"}}, "clean_surface": {"work_function_eV": {"r²SCAN+rVV10": 4.91, "PBEsol": 4.87, "RPBE": 4.62}, "top_layer's_d_band_centre_from_the_Fermi_level_eV": {"r²SCAN+rVV10": {"Ir": -2.32, "W": -0.14}}}, "free_atom": {"moment_muB": {"r²SCAN+rVV10": 4.0, "PBEsol": 4.0, "RPBE": 4.0}}, "run_times": ["r²SCAN+rVV10 relaxation of a bulk metal in the DFT code (1 atoms): 9 s on 8 vCPUs (AMD EPYC).", "r²SCAN+rVV10 relaxation of a clean slab (64 atoms): 623 s on 16 vCPUs (AMD EPYC).", "search for sites and paths on the learned potential PET-MAD-S v1.6.0 (65 atoms): 370 s on 8 vCPUs (AMD EPYC).", "r²SCAN+rVV10 single points that steer the search in the DFT code, 7 runs (65 atoms): 164 to 962 s each on 16 vCPUs (AMD EPYC, Intel Xeon, Intel Xeon Platinum 8375C).", "search for sites and paths on the learned potential PET-OMat-S v1.0.0, corrected to the DFT points so far, 4 runs (65 atoms): 159 to 544 s each on 8 vCPUs (AMD EPYC).", "r²SCAN+rVV10 points that settle a minimum, and its search for lower states, in the DFT code, 2 runs (65 atoms): 928 to 1,056 s each on 16 vCPUs (AMD EPYC).", "r²SCAN+rVV10 points that settle a saddle, and its search for lower states, in the DFT code, 2 runs (65 atoms): 977 to 1,433 s each on 16 vCPUs (AMD EPYC, Intel Xeon).", "r²SCAN+rVV10 single point of a clean slab, with the search for lower states, in the DFT code (64 atoms): 1,872 s on 16 vCPUs (Intel Xeon).", "r²SCAN+rVV10 states of a free atom in the DFT code (1 atoms): 60 s on 8 vCPUs (AMD EPYC).", "r²SCAN+rVV10 single points for the adatom's vibrations in the DFT code, 2 runs (65 atoms): 800 to 1,412 s each on 16 vCPUs (AMD EPYC 9755, Intel Xeon 6975P-C).", "PBEsol relaxation of a bulk metal in the DFT code (1 atoms): 8 s on 8 vCPUs (AMD EPYC).", "PBEsol relaxation of a clean slab, 2 runs (64 atoms): 54 to 545 s each on 16 vCPUs (Intel Xeon).", "PBEsol single point of a clean slab, with the search for lower states, in the DFT code (64 atoms): 265 s on 16 vCPUs (AMD EPYC).", "PBEsol states of a free atom in the DFT code (1 atoms): 14 s on 8 vCPUs (AMD EPYC).", "PBEsol points that settle a minimum, and its search for lower states, in the DFT code, 2 runs (65 atoms): 265 to 280 s each on 16 vCPUs (AMD EPYC).", "PBEsol points that settle a saddle, and its search for lower states, in the DFT code, 2 runs (65 atoms): 717 to 876 s each on 16 vCPUs (AMD EPYC, Intel Xeon).", "RPBE relaxation of a bulk metal in the DFT code (1 atoms): 7 s on 8 vCPUs (AMD EPYC).", "RPBE relaxation of a clean slab, 2 runs (64 atoms): 103 to 473 s each on 16 vCPUs (Intel Xeon, Intel Xeon 6975P-C).", "RPBE single point of a clean slab, with the search for lower states, in the DFT code (64 atoms): 410 s on 16 vCPUs (Intel Xeon).", "RPBE states of a free atom in the DFT code (1 atoms): 16 s on 8 vCPUs (AMD EPYC).", "RPBE points that settle a minimum, and its search for lower states, in the DFT code, 2 runs (65 atoms): 563 to 939 s each on 16 vCPUs (Intel Xeon, Intel Xeon 6975P-C).", "RPBE points that settle a saddle, and its search for lower states, in the DFT code, 2 runs (65 atoms): 430 to 773 s each on 16 vCPUs (AMD EPYC, Intel Xeon)."]}